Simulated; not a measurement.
{"step": "CH3C(O)CHCHC(CC)CC* + O* → CH2C(O)CHCHC(CC)CC* + OH*", "face": "Ru(10-11)", "about": "Part of a network of reactions for the thermal atomic layer deposition of Ru on itself. The slab was cut from the crystal at rev-vdW-DF2's lattice (a = 2.711, c = 4.276 Å), and is 6.5 Å thick, with its lowest 50% of atoms held. In rev-vdW-DF2 its surface energy is 10% above that of the lowest face that was tried, (0001). In rev-vdW-DF2's tests of this slab with Cl, CO and an adatom, a finer k-mesh than the energies' moved an energy of adsorption by up to 0.02 eV (1.0%), a wider cell (where the site was the same) by 0.008 eV (0.4%), and more held layers by 0.09 eV (4.8%), where the percentages are of those energies' mean size.", "method": "Plane-wave PAW DFT in our DFT code. rev-vdW-DF2 made the structures and vibrations, from starts that learned potentials proposed, and r²SCAN+rVV10, optB88-vdW and RPBE are single points on those structures. optB88-vdW is close kin to rev-vdW-DF2, so their agreement shows little, and RPBE has no dispersion, so it binds large fragments too weakly. A star marks what is adsorbed. Each fragment is alone in its cell on a clean face, where a film that grows is crowded and rough. Energies are electronic, with no zero-point energy unless they say so. The slab is Ru96, with its lowest 48 atoms held, in a cell of 1.59 nm² by 25 Å, with a dipole correction. Its k-mesh is 2×2 shifted for structures and 2×2 shifted for energies, which are extrapolated from a Gaussian smearing of 0.2 eV. Each energy had a search for lower electronic states. rev-vdW-DF2's also tested for a magnet, and the other methods have spin only where it found one. Wavenumbers are with the slab held still, so by the reduced mass the stretch of a bond to one of its atoms is too low, by up to about half where that atom is much the lighter. Reactants and products are each at their lowest found, and apart, from runs that aren't among those timed here. Atoms count as bonded within 1.22 times the sum of their covalent radii plus 0.1 Å, and hollows of different stacking aren't told apart.", "search": "The learned potential PET-MAD began 18 scans and 40 guesses with the bonds half made, and refined the lowest, which it also tried at 24 other places. Another learned potential climbed from 32 copies of the lowest tops. A second search began from a low pose of CH3C(O)CHCHC(CC)CC* that DFT had relaxed. DFT tried 3 of the lowest paths, and a lower one may exist. Moves between sites and conformers are taken to be faster than the step. One calculator jumped between all these structures, which is the likely cause of any warning on its trajectory's energy.", "known_errors": ["Against 15 barriers of small molecules on Ru, Rh, Ir and NiAl, derived from measurements (three are those of functionals that match molecular beams, one of them RPBE), the mean absolute error was 0.41 eV (46% of the mean size) in rev-vdW-DF2, 0.50 (55%) in r²SCAN+rVV10, 0.35 (39%) in optB88-vdW and 0.16 (18%) in RPBE. On average rev-vdW-DF2 put the 7 from the gas 0.56 eV (77%) too low, the 5 splittings on the surface 0.29 eV (31%) too low and the 3 recombinations 0.28 eV (22%) too high. In rev-vdW-DF2, 29 differences between them of over 0.2 eV (0.87 on average) were 58% off, and 86% had the right sign. So rev-vdW-DF2 missed our pass mark (0.2 eV and 25%, with differences under 50% off and 85% right in sign). RPBE met it. Trends between faces are barely tested. No measured case had a halogen, a precursor or a large ligand, or was on Mo or a silicide.", "A random 162 steps were searched again on PET-MAD alone, about three times as hard and from another seed. In rev-vdW-DF2 its top was over 0.1 eV lower (about 14% of a typical barrier) in 24, and that much higher in 11. Only 10 of the lower ones were converged saddles that lead to the products, and those were at most 0.5 eV lower.", "As a test of the program alone, VASP made r²SCAN+rVV10 single points on the same structures for 1099 steps of smaller fragments without spin. Its barriers differed from our DFT code's by a mean 0.004 eV (0.6% of their mean size), and by at most 0.03."], "outcome": "The top is a saddle that was converged on DFT's forces, with a negative curvature along its mode. DFT relaxations from its two sides gave the structures before and after it. Those could stop at 0.05 eV/Å, so either may be a shelf and no true minimum.", "top_above_the_reactants_eV": {"rev-vdW-DF2": 1.32, "r²SCAN+rVV10": 1.37, "optB88-vdW": 1.29, "RPBE": 1.44, "range": "0.15 eV, 11% of their mean size (0.08 eV without RPBE)"}, "reaction_energy_eV": {"rev-vdW-DF2": 0.08, "r²SCAN+rVV10": -0.05, "optB88-vdW": 0.09, "RPBE": 0.32, "range": "0.37 eV, 274% of their mean size (0.14 eV without RPBE)", "signs": "differ"}, "rates": {"about": "By transition-state theory, at kT/h over the highest in free energy of the top and the two sides, with no tunnelling, diffusion or count of equivalent paths. Where two fragments meet, a constant is per site, and is to be multiplied by both coverages. The adsorbate's atoms vibrate harmonically on a rigid slab, with imaginary modes and those under 50 cm⁻¹ raised to that, which understates the entropy of what is loosely bound.", "°C": [200, 300, 400], "forward": {"rev-vdW-DF2_zero_point_change_to_the_top_eV": -0.13, "rev-vdW-DF2_prefactor_over_the_top_at_300_°C_per_s": "2.6e+12", "log10_rate_constant_per_s": {"rev-vdW-DF2": [-0.3, 1.9, 3.5], "r²SCAN+rVV10": [-0.9, 1.5, 3.1], "optB88-vdW": [0.0, 2.2, 3.7], "RPBE": [-1.6, 0.8, 2.6], "range": [1.6, 1.4, 1.1], "range_without_RPBE": [0.9, 0.7, 0.6]}}, "backward": {"rev-vdW-DF2_zero_point_change_to_the_top_eV": -0.13, "rev-vdW-DF2_prefactor_over_the_top_at_300_°C_per_s": "7.9e+12", "log10_rate_constant_per_s": {"rev-vdW-DF2": [1.0, 3.1, 4.6], "r²SCAN+rVV10": [-0.9, 1.5, 3.2], "optB88-vdW": [1.4, 3.5, 4.9], "RPBE": [2.3, 4.2, 5.5], "range": [3.2, 2.7, 2.3], "range_without_RPBE": [2.3, 2.0, 1.7]}}}, "in_rev-vdW-DF2": {"apart": {"CH3C(O)CHCHC(CC)CC*": "C to 4 Ru (×2); C to 2 Ru (×2); C to 1 Ru (×4); O to 2 Ru", "O*": "O to 3 Ru", "CH2C(O)CHCHC(CC)CC*": "C to 4 Ru; C to 2 Ru (×2); C to 1 Ru (×4); C to 3 Ru; O to 2 Ru", "OH*": "O to 3 Ru"}, "along_the_path": {"before": {"eV_against_the_top_on_the_structures_mesh": -0.66, "parting_C11–H13_Å": 1.1, "forming_H13–O16_Å": 2.0, "bonded": "C to 3 Ru; C to 2 Ru (×2); C to 1 Ru (×3); C to 4 Ru; O to 1 Ru; O to 3 Ru"}, "top": {"eV_against_the_top_on_the_structures_mesh": 0.0, "parting_C11–H13_Å": 1.49, "forming_H13–O16_Å": 1.13, "bonded": "C to 3 Ru; C to 2 Ru (×2); C to 1 Ru (×3); C to 4 Ru; O to 2 Ru; O to 3 Ru"}, "after": {"eV_against_the_top_on_the_structures_mesh": -0.03, "parting_C11–H13_Å": 1.78, "forming_H13–O16_Å": 1.02, "bonded": "C to 3 Ru; C to 2 Ru (×2); C to 1 Ru (×3); C to 4 Ru; O to 2 Ru; O to 3 Ru"}}, "at_the_top": {"bonds_to_the_slab_Å": {"C1–Ru(s)": [1.98, 2.02, 2.44], "C2–Ru(s)": [2.12, 2.23], "C3–Ru(s)": [2.21], "C4–Ru(s)": [2.15, 2.32], "C5–Ru(s)": [2.09, 2.14, 2.19, 2.31], "C6–Ru(s)": [2.2], "C8–Ru(s)": [2.17], "O15–Ru(s)": [2.17, 2.27], "O16–Ru(s)": [2.07, 2.11, 2.14]}, "own_bonds_Å": {"C1–C2": 1.37, "C2–C3": 1.47, "C3–C4": 1.49, "C4–C5": 1.39, "C3–C6": 1.48, "C6–C8": 1.44, "C8–C10": 1.47, "C10–C11": 1.39, "C10–O15": 1.34}, "bader_charge_e": -2.64, "bader_charges_e": {"C1": -0.4, "C2": -0.29, "C3": -0.02, "C4": -0.29, "C5": -0.48, "C6": -0.11, "C8": -0.14, "C10": 0.6, "C11": -0.15, "O15": -1.06, "O16": -1.0}, "work_function_eV": {"clean": 5.2, "with_it": 4.85}, "d_band_centre_of_the_bonded_atoms_when_clean_eV": -1.38, "largest_move_of_a_slab_atom_Å": 0.13, "wavenumbers_cm-1": "784i 133 150 175 218 253 276 284 293 321 349 374 403 416 417 430 450 464 513 548 569 583 591 618 650 671 772 782 803 883 924 957 1006 1113 1137 1152 1185 1227 1234 1251 1364 1376 1398 1548 2963 3022 3029 3125", "structure_Å": "C1 0.00 0.00 1.03; C2 1.05 -0.81 1.40; C3 2.42 -0.48 1.81; C4 2.87 0.91 1.51; C5 2.09 1.94 0.98; C6 3.30 -1.64 2.09; H7 4.32 -1.44 2.46; C8 2.69 -2.94 2.12; H9 1.60 -2.95 2.24; C10 3.22 -4.29 2.37; C11 4.26 -4.64 3.23; H12 4.32 -5.69 3.54; H13 5.38 -4.77 2.25; H14 4.61 -3.88 3.94; O15 2.55 -5.24 1.70; O16 6.04 -4.96 1.34; Ru(s) 0.45 -2.06 -0.20; Ru(s) -1.67 -0.37 0.04; Ru(s) 0.15 1.78 0.09; Ru(s) 2.17 0.03 -0.33; Ru(s) 3.95 2.10 -0.16; Ru(s) 1.90 3.82 0.08; Ru(s) 3.10 -2.45 0.06; Ru(s) 3.30 -6.21 -0.21; Ru(s) 1.27 -4.55 0.08; Ru(s) 5.11 -4.14 -0.31; Ru(s) 7.67 -4.51 0.04; Ru(s) 5.92 -6.60 0.04"}}, "notes": ["Whatever has over nine atoms other than H is in a wider cell than the rest. Each energy is taken against its own cell's clean slab."], "run_times": ["a search for a fragment's poses with the learned potential PET-MAD (111 atoms): 1,074 s on 16 vCPUs (AMD EPYC).", "a search for a step's saddles with the learned potential PET-MAD, 2 runs (112 atoms): 860 to 1,183 s each on 16 vCPUs (AMD EPYC, Intel Xeon).", "rev-vdW-DF2 search for a saddle and its ends in our DFT code, with the learned potential PET-MAD choosing the steps, 3 runs (112 atoms): 893 to 1,951 s each on 16 vCPUs (AMD EPYC, Intel Xeon).", "rev-vdW-DF2 relaxation of a slab in our DFT code (96 atoms): 107 s on 16 vCPUs (Intel Xeon).", "rev-vdW-DF2 single point on a slab in our DFT code, with a search for lower electronic states, 3 runs (96 to 112 atoms): 45 to 637 s each on 16 vCPUs (AMD EPYC, Intel Xeon).", "r²SCAN+rVV10 single point on a slab in our DFT code, with a search for lower electronic states, 2 runs (96 to 112 atoms): 422 to 557 s each on 16 vCPUs (Intel Xeon).", "optB88-vdW single point on a slab in our DFT code, with a search for lower electronic states, 2 runs (96 to 112 atoms): 58 to 87 s each on 16 vCPUs (AMD EPYC).", "RPBE single point on a slab in our DFT code, with a search for lower electronic states, 2 runs (96 to 112 atoms): 39 to 81 s each on 16 vCPUs (AMD EPYC, Intel Xeon).", "searches for saddles and their ends with a learned potential, and not DFT (112 atoms): 24 s on one shared H100.", "rev-vdW-DF2 force constants of an adsorbate by finite differences in our DFT code, 3 runs (112 atoms): 1,226 to 2,530 s each on 16 vCPUs (AMD EPYC, Intel Xeon)."]}